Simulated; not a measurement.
{"what": "Modifying a surface, as before an etch: N replaced by 2 O, on bare NbN(100)", "coverage": "6 exchanges in the cell, which is 7.7 per nm², or 3/4 for each (1×1) cell of the unreconstructed face", "series": "The coverage changes, through 1, 2, 4, 6 and 8 in the cell.", "method": "Plane-wave PAW DFT in our DFT code, with a smooth cutoff centred on 570 eV, a shifted 4×4 mesh, a dipole correction, and Gaussian smearing of 0.2 eV, extrapolated to zero. Slabs and gases were relaxed in r²SCAN+rVV10. RPBE and rev-vdW-DF2 are single points on the r²SCAN+rVV10 structures and lattice, and of those only rev-vdW-DF2 has dispersion. The cell keeps the untreated lattice, so a modified layer can be strained. Energies have no zero-point, thermal or spin–orbit terms, and none is a barrier. Each slab's energy had a search for lower electronic states, spin-polarised ones included. Each gas is the lowest of a few shapes, in each functional's own lowest spin, which needn't be the measured ground state.", "starting_surface": "Nb₃₂N₃₂, over 77.5 Å². The slab was cut from the bulk crystal, with 4 atomic layers. The lowest 2 are held at the bulk's places.", "search": "Basin hopping with short anneals, on the learned potentials PET-MAD-XS and PET-MAD-S (1.6), which have no spin, tried 13,455 structures, with the added atoms on the surface, in its bonds and beneath it. From the lowest, 200 more were tried on another learned potential. The lowest structures on like materials were also tried here, first on a learned potential. The surface's own atoms could move, but none was added or lost beyond the exchange, which fixes only the net composition. A structure didn't count if a molecule had come off, if two like added atoms had bonded, if one lay among the held atoms, or if it stood over 6 Å above the starting top. DFT calculated 18 of them and relaxed 13, with PET-MAD-S choosing the optimiser's steps. DFT ranked them without spin, apart from the few that had a search for lower states, and then tried 16 of the others again with spin. The lowest in this cell needn't be the real surface's form, nor one that it can reach.", "known_errors": "This surface's values haven't been checked against measurements. On elemental metals, r²SCAN+rVV10 overbound 14 measured adatoms by a mean 12% of their bonds (0.41 eV), and RPBE erred by 5%. Against nine measured enthalpies of reactions among main-group gases, the bare electronic energies were off by a mean 2% (0.16 eV) in r²SCAN+rVV10, 8% in RPBE, 5% in rev-vdW-DF2 and 2% in HSE06. Against four of tungsten's fluorides, which also lack spin–orbit coupling, r²SCAN+rVV10 overbound by a mean 7% (0.9 eV). Removal energies haven't been checked against measurements, and aren't etch rates. They can jump by several eV between coverages, with how well the hole heals. Of about 1,600 whose remaining atoms another calculation also reached, a fifth were over 10% lower with the rest in its lowest known form. RPBE's removal energies can be far below the others'. In one test each on Si, TiN and HfO₂, relaxing the slabs in RPBE at its own volume raised them by 1, 5 and 19% (up to 0.65 eV), which closed under a fifth of that difference. A second search, twice as hard and from another seed, ended over 0.05 eV a cell above or below the first in 3 of 78 plain overlayers, and in 33 of 76 rebuilt layers. Those 33 differed by a median 3% of the mean reaction energy (0.04 eV), and four by over 10%. On the same structures and one k-point, VASP differed from our DFT code by a mean 0.7% in both 173 reaction energies (0.01 eV) and 100 removal energies (0.03 eV). Lower structures can still have been missed. A rebuilt layer's shift of levels depends on the structure that its search ended in, which all the methods share. In 76 such layers a second search moved it by a mean 22% (0.24 eV) in r²SCAN+rVV10, and by up to 2 eV, with a change of sign. It moved 78 plain overlayers' shifts by a mean 4%, and seven of those by 0.05 to 0.5 eV.", "lowest_structure_in_r²SCAN+rVV10": "Back bonds broken in the cell, besides those of the atoms that were exchanged: 3. Added atoms that lie beneath a neighbour: 1. Atoms other than H, N, O, S and halogens that lie over 1.2 Å from the starting places that they best match: 2 Nb (up to 5.5 Å; 2 lifted by over 1.5 Å, and at most 2.7). New bonds among the surface's own atoms: 1 Nb–N.", "reaction_energies_eV (negative is downhill)": [{"reaction": "N(surface) + 2 H₂O(g) → 2 O(surface) + NH₃(g) + 1/2 H₂(g)", "mean_from_the_starting_surface": {"r²SCAN+rVV10": -1.95, "RPBE": -1.52, "rev-vdW-DF2": -1.68}, "methods_on_its_sign": "they agree", "mean_from_4_to_6_in_the_cell": {"r²SCAN+rVV10": -2.0, "RPBE": -1.6, "rev-vdW-DF2": -1.83}}, {"reaction": "N(surface) + O₂(g) → 2 O(surface) + 1/2 N₂(g)", "mean_from_the_starting_surface": {"r²SCAN+rVV10": -5.92, "RPBE": -5.44, "rev-vdW-DF2": -5.69}, "methods_on_its_sign": "they agree"}], "taking_off_an_atom": {"about": "The energy to take one atom of the surface into the gas, alone or with ligands from within 5 Å. PET-MAD-S ranked up to 12 unlike atoms that have enough within that reach, mostly with only their own and the nearest others, and DFT relaxed what the easiest of those left behind. That had no further search, so each value is an upper bound on its reaction's energy in this cell. A lone atom was taken from a modified site. Bonds and moves are net changes, since a like atom can drop into the hole. Only these products were tried.", "from_this_surface": [{"leaves_as": "NbO(g)", "its_unpaired_electrons_in_r²SCAN+rVV10": 3, "energy_eV": {"r²SCAN+rVV10": 6.82, "RPBE": 5.28, "rev-vdW-DF2": 6.81}, "methods_on_the_sign": "they agree", "bonds_cut": {"Nb–O": 3, "Nb–N": 1}, "its_ligands": "It had 1 of its 1 ligand already.", "atoms_tried": 8, "largest_move_of_the_rest_Å": 0.5}, {"leaves_as": "NbO₂(g)", "its_unpaired_electrons_in_r²SCAN+rVV10": 1, "energy_eV": {"r²SCAN+rVV10": 6.37, "RPBE": 4.43, "rev-vdW-DF2": 5.88}, "methods_on_the_sign": "they agree", "bonds_cut": {"Nb–O": 3, "Nb–N": 1}, "its_ligands": "It had 2 of its 2 ligands already.", "atoms_tried": 8, "largest_move_of_the_rest_Å": 0.43}, {"leaves_as": "NO(g)", "its_unpaired_electrons_in_r²SCAN+rVV10": 1, "energy_eV": {"r²SCAN+rVV10": 7.79, "RPBE": 6.09, "rev-vdW-DF2": 7.41}, "methods_on_the_sign": "they agree", "bonds_cut": {"Nb–N": 6, "Nb–O": 2}, "its_ligands": "It had none of its 1 ligand, and took 1 from other atoms.", "atoms_tried": 3, "largest_move_of_the_rest_Å": 0.5}], "from_the_starting_surface": [{"leaves_as": "Nb(g)", "its_unpaired_electrons_in_r²SCAN+rVV10": 5, "energy_eV": {"r²SCAN+rVV10": 8.64, "RPBE": 7.92, "rev-vdW-DF2": 9.38}, "methods_on_the_sign": "they agree", "bonds_cut": {"Nb–N": 5}, "atoms_tried": 1, "largest_move_of_the_rest_Å": 0.2}]}, "the_modified_layer": {"about": "All in r²SCAN+rVV10, as means over each group. For the surface's own atoms, two numbers are the values before and after the modification. Bonds are judged by distance. A back bond joins two of the starting surface's atoms, other than H and terminal groups, and counts as broken once it's 25% longer or another atom has gone into it. ICOHP (more negative for a stronger covalent bond, and not a bond energy) and the bond order ICOBI come from our DFT code's own, still provisional projection, and compare only between bonds of the same elements. Bader's charges are left out where their basins are in doubt. Löwdin's depend on the projection, and show only trends.", "added_atoms": [{"atoms": "4 O, bonded to 3 Nb", "height_over_those_Å": 0.57, "Bader_charge_e": -1.23, "Löwdin_charge_e": -0.7, "O–Nb": {"length_Å": 2.118, "range_Å": [1.94, 2.36], "ICOHP_eV": -4.14, "ICOBI": 0.56}}, {"atoms": "4 O, bonded to 2 Nb", "height_over_those_Å": 0.81, "Bader_charge_e": -1.12, "Löwdin_charge_e": -0.63, "O–Nb": {"length_Å": 1.961, "range_Å": [1.84, 2.1], "ICOHP_eV": -6.03, "ICOBI": 0.87}}, {"atoms": "2 O, bonded to 4 Nb", "height_over_those_Å": 0.43, "Bader_charge_e": -1.28, "Löwdin_charge_e": -0.7, "O–Nb": {"length_Å": 2.19, "range_Å": [2.11, 2.37], "ICOHP_eV": -3.29, "ICOBI": 0.43}}, {"atoms": "1 O, bonded to 1 Nb", "height_over_those_Å": 1.69, "Bader_charge_e": -0.88, "Löwdin_charge_e": -0.44, "O–Nb": {"length_Å": 1.695, "ICOHP_eV": -12.28, "ICOBI": 2.03}}, {"atoms": "1 O, bonded to 2 Nb, with at least one of those over 0.6 Å above it", "height_over_those_Å": 0.57, "Bader_charge_e": -1.06, "Löwdin_charge_e": -0.56, "O–Nb": {"length_Å": 1.955, "range_Å": [1.8, 2.11], "ICOHP_eV": -6.43, "ICOBI": 0.94}}], "lowest_and_highest_added_atom_over_the_starting_top_Å": [-0.36, 4.06], "mean_distance_to_the_nearest_like_added_atom_Å": {"O": 2.93}, "the_surface's_atoms": [{"atoms": "5 Nb, bonded to 1 O of the added atoms", "rise_Å": -0.08, "Bader_charge_e": [1.6, 1.71], "change_of_Löwdin_charge_e": 0.13, "back_bonds_an_atom": {"before": 6.0, "kept": 4.4, "lost_in_the_exchange": 1.6}, "kept_back_bonds": {"to": "N", "length_Å": [2.228, 2.214], "ICOHP_eV": [-3.05, -3.41], "ICOBI": [0.388, 0.463]}}, {"atoms": "2 Nb, bonded to 2 O of the added atoms", "rise_Å": 0.24, "Bader_charge_e": [1.81, 2.26], "change_of_Löwdin_charge_e": 0.31, "back_bonds_an_atom": {"before": 5.0, "kept": 3.5, "lost_in_the_exchange": 1.5}, "kept_back_bonds": {"to": "N", "length_Å": [2.182, 2.186], "ICOHP_eV": [-3.8, -3.75], "ICOBI": [0.576, 0.541]}}, {"atoms": "2 Nb, bonded to 3 O of the added atoms", "rise_Å": 0.17, "Bader_charge_e": [1.81, 2.05], "change_of_Löwdin_charge_e": 0.2, "back_bonds_an_atom": {"before": 5.0, "kept": 3.0, "lost_in_the_exchange": 2.0}, "kept_back_bonds": {"to": "N", "length_Å": [2.169, 2.199], "ICOHP_eV": [-3.88, -3.5], "ICOBI": [0.595, 0.49]}}, {"atoms": "1 lifted Nb, bonded to 3 O of the added atoms", "rise_Å": 2.1, "Bader_charge_e": [1.81, 2.22], "change_of_Löwdin_charge_e": 0.45, "back_bonds_an_atom": {"before": 5.0, "kept": 0.0, "broken": 1.0, "lost_in_the_exchange": 4.0, "new": {"N": 1.0}}}, {"atoms": "2 Nb, bonded to 4 O of the added atoms", "rise_Å": 0.17, "Bader_charge_e": [1.81, 2.1], "change_of_Löwdin_charge_e": 0.36, "back_bonds_an_atom": {"before": 5.0, "kept": 1.5, "lost_in_the_exchange": 3.5}, "kept_back_bonds": {"to": "N", "length_Å": [2.161, 2.325], "ICOHP_eV": [-3.94, -2.55], "ICOBI": [0.609, 0.364]}}, {"atoms": "1 lifted Nb, bonded to 5 O of the added atoms", "rise_Å": 2.67, "Bader_charge_e": [1.81, 2.71], "change_of_Löwdin_charge_e": 0.73, "back_bonds_an_atom": {"before": 5.0, "kept": 0.0, "broken": 2.0, "lost_in_the_exchange": 3.0}}], "broken_back_bonds_in_the_cell": 3}, "levels_eV": {"work_function_before_and_after": {"r²SCAN+rVV10": [3.18, 5.59], "RPBE": [3.0, 5.35], "rev-vdW-DF2": [3.56, 5.74]}, "its_change": {"r²SCAN+rVV10": 2.42, "RPBE": 2.35, "rev-vdW-DF2": 2.18}}, "other_structures": {"others_that_r²SCAN+rVV10_relaxed_to_within_0.01_to_0.2_eV_a_cell": 3, "some_with_other_sites_or_bonds (which needn't be the next lowest)": [{"r²SCAN+rVV10_energy_above_this_one_eV_a_cell": 0.09, "added_atoms": "4 O bonded to 3 Nb; 3 O bonded to 2 Nb; 2 O bonded to 2 Nb, with at least one of those over 0.6 Å above it; 1 O bonded to 1 Nb; 1 O bonded to 4 Nb; 1 O bonded to 5 Nb. Broken bonds of the surface's own: 4. New ones: 1."}]}, "structure": {"about": "Relaxed in r²SCAN+rVV10, in Cartesian Å, and without its 32 deepest atoms.", "cell": [[8.805, 0.0, 0.0], [0.0, 8.805, 0.0], [0.0, 0.0, 26.0]], "added": ["O 2.12 0.04 12.82", "O 4.25 8.70 10.62", "O 6.69 6.91 10.56", "O 6.61 1.91 10.55", "O 0.19 0.01 10.53", "O 2.28 1.89 10.53", "O 2.19 6.83 10.51", "O 6.61 4.42 8.53", "O 2.15 4.48 8.51", "O 4.26 6.56 8.49", "O 0.09 6.74 8.48", "O 4.39 1.99 8.40"], "others": ["Nb 2.13 0.03 11.12", "Nb 6.25 8.70 10.55", "Nb 6.89 2.46 8.79", "Nb 2.17 6.41 8.75", "N 0.02 2.36 8.67", "Nb 2.05 2.16 8.65", "Nb 0.12 0.16 8.60", "Nb 4.48 8.71 8.59", "N 6.73 0.13 8.57", "N 2.27 8.74 8.51", "Nb 6.53 6.58 8.49", "N 6.63 2.21 6.56", "N 2.18 6.60 6.48", "Nb 6.56 8.61 6.48", "Nb 0.08 2.26 6.44", "N 2.31 2.19 6.44", "N 4.39 4.38 6.44", "Nb 6.61 4.51 6.42", "N 8.78 4.44 6.41", "N 8.73 0.00 6.41", "N 4.36 8.77 6.40", "Nb 2.10 0.06 6.39", "Nb 8.66 6.56 6.39", "Nb 2.11 4.33 6.38", "Nb 4.49 2.35 6.38", "Nb 4.52 6.48 6.37"]}, "run_times": ["r²SCAN+rVV10 relaxation of the starting surface in our DFT code, with other functionals' single points (64 atoms): 2,398 s on 16 vCPUs (Intel Xeon).", "r²SCAN+rVV10 relaxations of a gas in our DFT code, with other functionals' single points, 9 runs (1 to 4 atoms): 29 to 1,162 s each on 8 vCPUs (AMD EPYC, AMD EPYC 9755, Intel Xeon).", "relaxations with the treatment undone, on the learned potential PET-MAD-S (1.6): 44 s on 32 vCPUs (AMD EPYC 9755).", "r²SCAN+rVV10 relaxations of the surfaces that products leave behind, in our DFT code, with other functionals' single points, 3 runs (63 to 68 atoms): 1,122 to 4,076 s each on 32 vCPUs (AMD EPYC 9755, Intel Xeon 6975P-C).", "basin hopping on the learned potentials PET-MAD-XS and PET-MAD-S (1.6), 2 runs (70 atoms): 1,241 to 1,817 s each on 16 vCPUs (Intel Xeon).", "random changes to structures, with no calculation: 7 s on 4 vCPUs (AMD EPYC).", "relaxations with a learned potential, and not DFT, 2 runs (70 atoms): 3 to 10 s each on one shared H100.", "r²SCAN+rVV10 relaxations of a coverage's candidates in our DFT code, with other functionals' single points, 2 runs (70 atoms): 6,588 to 10,497 s each on 32 vCPUs (AMD EPYC 9755)."]}